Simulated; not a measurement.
{"formula": "CaScGaS4", "space_group": "Imma", "property": "electric field gradients and quadrupole couplings", "method": {"name": "r²SCAN", "program": "dft", "known_error": "In our tests on 74 crystals, 83 quadrupole couplings of various elements lay typically 10% from the measured ones, and within 25% four times in five, though small ones can be far off."}, "notes": ["The gradients are for atoms at rest. Vzz is the tensor's principal value of largest size. A coupling is the size of eQVzz/h, for the isotope's tabulated quadrupole moment Q (Stone, IAEA, INDC(NDS)-0833, 2021). A site's number counts its element's sites in the structure's order."], "caution": "Some of these results are doubtful; see the notes after them.", "structure": {"cell": {"a": 7.451, "b": 7.67, "c": 10.722}, "sites": [["Ca", "4c", 0.25, 0.25, 0.25], ["Sc", "4a", 0, 0, 0], ["Ga", "4e", 0, 0.25, 0.6361], ["S", "8h", 0, 0.0093, 0.7601], ["S", "8i", 0.2426, 0.25, 0.9926]], "relaxed_in": "r²SCAN", "starting_structure": "a calculated one from the Alexandria database"}, "values": {"sites": {"Ca": {"Vzz_1e21_V_per_m2": -1.44, "asymmetry": 0.9, "isotope": "43Ca", "quadrupole_coupling_size_MHz": 1.42, "highest_NQR_line_MHz": 0.278}, "Sc": {"Vzz_1e21_V_per_m2": -2.23, "asymmetry": 0.7, "isotope": "45Sc", "quadrupole_coupling_size_MHz": 11.8, "highest_NQR_line_MHz": 2.41}, "Ga": {"Vzz_1e21_V_per_m2": 2.16, "asymmetry": 0.8, "Vzz_axis": "along a", "isotope": "69Ga", "quadrupole_coupling_size_MHz": 8.92, "highest_NQR_line_MHz": 4.91}, "S1": {"Vzz_1e21_V_per_m2": 12.0, "asymmetry": 0.22, "isotope": "33S", "quadrupole_coupling_size_MHz": 20.1, "highest_NQR_line_MHz": 10.1}, "S2": {"Vzz_1e21_V_per_m2": 11.0, "asymmetry": 0.4, "isotope": "33S", "quadrupole_coupling_size_MHz": 18.5, "highest_NQR_line_MHz": 9.49}}}, "ground_state": {"method": "r²SCAN", "program": "dft", "energy_above_hull_meV_per_atom": 102, "magnetic_order": "none"}, "notes_on_the_results": {"notes": ["By Löwdin's projections, Ga's p orbital along the axis of Vzz holds 0.53 electrons, and the two across it 0.53 each on average. These counts move charge from anions to cations, so they compare only between sites with like neighbours, and to about 0.03 electron. In our tests an imbalance of under 0.2 electron followed the gradient poorly.", "Where the asymmetry is near 1, Vzz's sign and axis say little.", "The remaining notes are on the crystal's structure and ground state.", "In r²SCAN, a gap as narrow as this crystal's is often half the real one, or less."]}, "run_times": {"this_property": ["r²SCAN single point with electric field gradients (14 atoms, 5×5×5 k-mesh): 11 s on 4 vCPUs (AMD EPYC).", "r²SCAN single point (14 atoms, 5×5×5 k-mesh): 15 s on 4 vCPUs (AMD EPYC).", "Together these used 1.7 vCPU-minutes."]}}